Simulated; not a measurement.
{"formula": "VHI4", "space_group": "C2/c", "property": "orbital make-up of the electronic states", "method": {"name": "r²SCAN+U+rVV10 (U = 1 eV on V), with Löwdin's projections of the states", "program": "our DFT code", "known_error": "In our tests on eleven compounds of Cr to Ni, VASP's U, which acts on other orbitals than our DFT code's, gave the d states 1 to 9 points more of the valence edge, in one made the lowest empty state another band's, and moved the d states' centre up by up to 0.4 eV and the anion's p down by up to 0.6 in the five where those were compared, while another choice of orbitals often changes a share by 10 to 60% of itself."}, "notes": ["Our DFT code projects the states on free atoms' orbitals, made orthogonal by Löwdin's method, and our own script averages over energy, so counts and shares are approximate.", "A shell's centre is the mean energy of the middle 80% of its filled states, over all its element's atoms, and its marks are the means around their 10% and 90% points. Its count includes its share of the bonds, so a formally empty shell has one too.", "Energies are from the valence-band top, and states are counted down to −12 eV, or −17 for V 3d and I 5p. A shell may have gaps between its marks, so its centre is a mean and needn't be a level. Weight in a distant band can pull a mark far out, and the centre too.", "The U lowers the filled states of the shell that it acts on and raises the empty ones, so these figures depend on its size.", "The shares of the highest filled and the lowest empty state are means over any states that are degenerate with them. Those within 0.3 eV can differ, since a flatter band nearby can outweigh that state.", "The rest of the states lies in shells that aren't named, such as most elements' outer s, or in no orbital, as between the atoms. Most metals' empty p shells aren't projected on, so their neighbours' counts and shares take in part of that weight.", "These states are calculated without spin–orbit coupling, which would split I 5p.", "The remaining notes are on the crystal's structure and ground state.", "In our tests on five chlorides and bromides, the gap in r²SCAN with a U was up to 1.5 eV too narrow.", "With spin–orbit coupling a gap in r²SCAN+U+rVV10 is usually too narrow, so it needn't be nearer the real one than the gap without.", "r²SCAN+U+rVV10 can choose the wrong magnetic order, or give one to a crystal that really has none."], "caution": "The crystal's structure or ground state is in some doubt; see the notes after the results.", "structure": {"cell": {"a": 6.509, "b": 19.51, "c": 7.042, "beta": 91.71}, "sites": [["V", "4e", 0, 0.0492, 0.25], ["H", "4e", 0, 0.6467, 0.25], ["I", "8f", 0.2385, 0.0489, 0.5855], ["I", "8f", 0.2475, 0.1523, 0.1042]], "relaxed_in": "r²SCAN+U+rVV10 (U = 1 eV on V)", "starting_structure": "a calculated one from the Alexandria database"}, "values": {"filled_shells": {"V 3d": {"electrons_per_atom": 3.6, "centre_eV": -1.82, "lower_mark_eV": -3.4, "upper_mark_eV": -0.6}, "H 1s": {"electrons_per_atom": 0.7, "centre_eV": -5.2, "lower_mark_eV": -5.3, "upper_mark_eV": -3.9}, "I 5p": {"electrons_per_atom": 5.2, "centre_eV": -1.98, "lower_mark_eV": -4.0, "upper_mark_eV": -0.6}}, "shares_within_0.3_eV_of_the_valence_band_top_percent": {"I 5p": 81, "V 3d": 18, "the rest": 1}, "shares_within_0.3_eV_of_the_conduction_band_bottom_percent": {"V 3d": 80, "I 5p": 18, "the rest": 1}, "shares_of_the_highest_filled_state_percent": {"I 5p": 91, "V 3d": 9}, "shares_of_the_lowest_empty_state_percent": {"V 3d": 83, "I 5p": 16, "the rest": 1}, "other_spins_edge_below_the_valence_band_top_eV": 0.19, "other_spins_edge_above_the_conduction_band_bottom_eV": 1.37, "top_and_bottom_have_opposite_spins": false}, "ground_state": {"method": "r²SCAN+U+rVV10", "program": "our DFT code", "energy_above_hull_meV_per_atom": 62, "magnetic_order": "ferromagnetic", "kind_of_order_is_decided_in_this_method": false}, "notes_on_the_results": {"notes": ["The remaining notes are on the crystal's structure and ground state.", "The magnetic order is undecided, since the lowest states are too close to rank with confidence.", "The electrons with a U may settle in several states, and this is the lowest that a search found in this cell."]}, "run_times": {"this_property": ["Our DFT code, r²SCAN+U+rVV10 single point with density of states (12 atoms, 100 k-points, 648-point k-mesh for the density of states, spin-polarised): 2.6 min on 16 vCPUs (Intel Xeon)."]}}